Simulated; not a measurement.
{"formula": "Sn", "space_group": "I4_1/amd", "property": "dilute substitutional solute", "of": {"solute": "Ru"}, "method": {"name": "r²SCAN supercell, relaxed in a fixed cell and corrected for its strain", "program": "dft", "known_error": "In pure non-magnetic metals, plain r²SCAN missed 22 measured heats of solution by 0.13 eV on average and up to 0.5, 32 changes of volume by 0.6 Å³ and up to 3.8, with transition metals' the worst, and 18 bindings with a vacancy by 0.07 eV and up to 0.2, and all three heats at saturation were 0.3 to 0.7 eV too high."}, "notes": ["One atom of Ru took the place of one of Sn in a supercell of 48 atoms that repeats every 11.8 Å, and the atoms were relaxed in the fixed cell.", "No site between the atoms was calculated. Each relaxation kept its starting symmetry, so a lower form with less would have been missed. Zero-point motion and the entropy of vibrations are left out.", "The values leave out spin–orbit coupling.", "The remaining notes are on the crystal's structure and ground state.", "A real form can lie above another if it is made at high pressure or temperature. DFT can also misrank two forms, as r²SCAN puts rutile above anatase, and hcp Co above bcc.", "r²SCAN puts grey tin, the reference for Sn, about 0.1 eV per atom too far below white tin, the metal (against the real difference in Mehl et al., arXiv:2010.07168). So a metal's formation energy can be about 0.1 eV too high for each Sn atom, as our fit to measured intermetallics also finds, with a wide scatter. That changes its energy above the hull only where elemental Sn is a competing phase."], "caution": "The crystal's structure or ground state is in some doubt; see the notes after the results.", "structure": {"origin_choice": 2, "cell": {"a": 5.881, "c": 3.19}, "sites": [["Sn", "4a", 0, 0.75, 0.125]], "relaxed_in": "r²SCAN", "starting_structure": "a measured one from the Crystallography Open Database"}, "values": {"replaces": "Sn", "heat_of_solution_from_its_element_eV": 0.89, "the_same_with_the_replaced_atom_put_in_its_reference_form_eV": 0.76, "heat_of_solution_at_saturation_eV": null, "change_of_volume_Å3_per_solute_atom": -14.1, "strongest_binding_with_a_neighbouring_vacancy_eV": -0.04}, "ground_state": {"method": "r²SCAN", "program": "dft", "energy_above_hull_meV_per_atom": 126, "magnetic_order": "none"}, "notes_on_the_results": {"notes": ["Its heat of solution is 0.76 eV, counted from hcp Ru (space group P6_3/mmc). At saturation the heat is 1.32 eV, with a chemical potential, counted from the element at 0 K, of −0.55 eV for Ru, in equilibrium with solid Ru₃Sn₇ from the Materials Project. The higher that is, the less dissolves. The heats in these notes put the replaced atom in its element's reference form, which by this method lies 126 meV per atom below the host. That lowers them by as much, or by more where a compound sets one. The heat at saturation isn't settled for this form of the host, and is only for information.", "Relaxing moves the nearest atoms: 6 Sn by 0.38 Å inwards on average. By the cell's stress and the host's bulk modulus, each atom of Ru would shrink the crystal by 14.1 Å³, or 51% of a mean atom's volume. For the fixed cell's strain, 0.02 eV has been taken off its energy there. The Ru has next to no moment.", "Its binding energy with a vacancy of Sn at 3.19 Å is −0.04 eV, so they repel. There the Ru moves 0.60 Å away from the empty site. With other neighbours it is −0.14 eV for Sn at 3.05 Å. Each is counted from the solute and the vacancy in cells of their own, with every cell corrected for its strain.", "The remaining notes are on the crystal's structure and ground state.", "Another structure of this formula, a measured one (COD 9008568) in space group Fd-3m, lies 126 meV per atom below the crystal."]}, "run_times": {"this_property": ["Choice of a supercell: 3 s on 16 vCPUs (Intel Xeon).", "r²SCAN single point, 3 runs (2 atoms, 3,000 k-points): 8 s each on 4 vCPUs (AMD EPYC), summing to 24 s.", "r²SCAN single point, 7 runs: from 50 s (48 atoms, 16 k-points, spin-polarised) to 3.0 min (47 atoms, 5×5×5 k-mesh) on 16 vCPUs (AMD EPYC), summing to 11 min.", "r²SCAN relaxation in a fixed cell, 8 runs (16 k-points): from 36 s (47 atoms, 4 steps) to 2.3 min (47 atoms, 12 steps) on 16 vCPUs (AMD EPYC), summing to 8.8 min.", "Together these used 5.4 vCPU-hours.", "Its runs, timed or not, include those on the perfect crystal, but not any shared ones behind its elements' energies and its competing phases."]}}